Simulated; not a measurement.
{"formula": "Ga2O3", "space_group": "R-3c", "property": "a dopant's or impurity's charge states, levels and formation energy", "of": {"defect": "interstitial Na"}, "series": ["Guests between the atoms in Ga2O3 (R-3c)", "Na between the atoms in different crystals"], "results": {"r²SCAN": {"method": {"name": "r²SCAN supercell at one k-point, searched from several starting structures in PBEsol, corrected for its size, and set against HSE06's band edges, with the energies of the states that are stable or nearly so from a larger supercell of 190 atoms", "program": "VASP 6.6.1 for the supercells and the alignment of the band edges, and our DFT code for the host's permittivities, gap in HSE06 and competing phases, with our own scripts for the search, the relaxations and the size correction", "known_error": "As it's run here, against 10 measured levels of interstitials (all in Si or Ge), this method was 0.08 eV off on average, or 7% of the gap (18% at worst), where guessing mid-gap is 27% off. Any that it didn't find in the gap (2) count as at its edge. That passed our mark. The tests of the method as it's run here weren't blind: the calculation, and our rules for which values count, were refined after results on those cases had been seen, though nothing was fitted to them. Formation energies were checked only for 8 interstitial 3d metals in Si, and were 0.43 eV (16%) from measured ones on average, and mostly too low.", "formation_energies": "They are VASP's, all lowered by 0.01 eV, which is our DFT code's difference from it on single points at a charge of +1, each with its own elements. That is because VASP's PAW files here are lighter."}, "values": {"host_band_gap_in_HSE06_eV": 4.64, "stable_charges": [1, 0], "transition_levels": [{"charges": "+1/0", "rests_on": "a hydrogen-like model with r²SCAN's band mass", "above_valence_band_eV": 4.62, "below_conduction_band_eV": 0.02, "kind": "shallow donor"}], "formation_energy_with_fermi_level_at_valence_band_top_eV": {"+1": -0.47, "0": 4.15}, "formation_energy_with_fermi_level_in_mid_gap_eV": 1.85, "growth_for_these_energies": {"favours_the_defect": "most", "chemical_potentials_from_elements_at_0_K_eV": {"Na": -1.4}, "in_equilibrium_with": ["solid GaO from our own calculations", "solid NaGaO₂ from the Materials Project"]}}, "bader_charges": {"method": "Bader's partition of r²SCAN's density in our DFT code, on VASP's structures and spins, in units of e. They are usually much smaller than formal charges.", "by_the_cell's_charge": {"+1": {"guest": 0.82, "nearest_neighbours": [{"element": "Ga", "count": 2, "mean_charge": 1.98, "in_the_perfect_crystal": 2.01}, {"element": "O", "count": 6, "mean_charge": -1.35, "in_the_perfect_crystal": -1.34}]}}}, "second_code": {"method": "Our DFT code repeated the stable states in r²SCAN as single points on VASP's structures and spins, with its own PAW files and its own energies of the elements. It then searched each for a lower electronic state, with the spin free and the atoms held. The structures, the band edges, any change in a larger supercell and any hydrogen-like estimate are taken from the first calculation, so those aren't checked.", "formation_energy_from_the_elements_in_mid_gap": {"VASP_eV": 0.47, "dft_eV": 0.46, "difference_as_percent": -2.2}, "search_by_charge": {"+1": "It found no state more than 0.05 eV lower."}}}, "HSE06": {"method": {"name": "HSE06 supercell at one k-point, with the atoms relaxed from where r²SCAN left them after a search in PBEsol, and corrected for its size, with r²SCAN's changes of energy in a larger supercell of 190 atoms", "program": "Our DFT code, after the semilocal runs in VASP 6.6.1, with our own scripts for the search, the relaxations and the size correction", "known_error": "As it's run here, against 9 measured levels of interstitials (all in Si or Ge), this method was 0.13 eV off on average, or 12% of the gap (28% at worst), where guessing mid-gap is 26% off. Any that it didn't find in the gap (2) count as at its edge. That missed our pass mark, since it lacked over a fifth of the levels. It gave no value for 1 more. The tests of the method as it's run here weren't blind: the calculation, and our rules for which values count, were refined after results on those cases had been seen, though nothing was fitted to them."}, "values": {"host_band_gap_eV": 4.64, "stable_charges": [1, 0], "transition_levels": [{"charges": "+1/0", "rests_on": "a hydrogen-like model with r²SCAN's band mass", "above_valence_band_eV": 4.62, "below_conduction_band_eV": 0.02, "kind": "shallow donor"}]}}, "DD-RSH-CAM": {"method": {"name": "DD-RSH-CAM supercell at one k-point, with the atoms relaxed from where r²SCAN left them after a search in PBEsol, and corrected for its size, with r²SCAN's changes of energy in a larger supercell of 190 atoms", "program": "Our DFT code, after the semilocal runs in VASP 6.6.1, with our own scripts for the search, the relaxations and the size correction", "known_error": "As it's run here, against 9 measured levels of interstitials (all in Si or Ge), this method was 0.23 eV off on average, or 20% of the gap (54% at worst), and mostly too high, where guessing mid-gap is 26% off. Any that it didn't find in the gap (2) count as at its edge. That missed our pass mark, since it lacked over a fifth of the levels. It gave no value for 1 more. The tests of the method as it's run here weren't blind: the calculation, and our rules for which values count, were refined after results on those cases had been seen, though nothing was fitted to them."}, "values": {"host_band_gap_eV": 5.89, "stable_charges": [1, 0], "transition_levels": [{"charges": "+1/0", "rests_on": "a hydrogen-like model with r²SCAN's band mass", "above_valence_band_eV": 5.87, "below_conduction_band_eV": 0.02, "kind": "shallow donor"}]}}}, "agreement": "The functionals r²SCAN, HSE06 and DD-RSH-CAM agree that this defect can turn positive (a donor level), and that it is stable at a charge of +1 and 0. A level counts here however deep it is, and needn't dope the crystal. The one level that can be compared is (+1/0): r²SCAN, HSE06 and DD-RSH-CAM make it shallow by the same hydrogen-like model, and differ by under 1% of the gap. These results aren't independent: the hybrids start from r²SCAN's structures and spins, or from each other's, and try no other charge, and r²SCAN takes HSE06's band edges.", "formation_energy_from_the_elements_in_mid_gap": {"about": "The guest comes from its element at 0 K, and any atom that it replaces returns to its own, so no compound limits their chemical potentials. The Fermi level is in the middle of HSE06's gap, and each method has its own lowest charge there. The elements have r²SCAN's structures and magnetic orders in each method, but for weak moments and moves worth under 0.05 eV, and any change that r²SCAN found in a larger supercell is added in each. Unless it's noted otherwise, the r²SCAN and rev-vdW-DF2 values are VASP's, shifted by our DFT code's difference from it on single points in r²SCAN. The HSE06 value comes from the same code and supercells as its levels, with no dispersion forces. The rev-vdW-DF2 value comes from single points in VASP on r²SCAN's structures and spins, at each charge within 0.5 eV of the lowest in r²SCAN. HSE06's and rev-vdW-DF2's formation energies haven't been checked against measurements.", "r²SCAN": {"program": "VASP, shifted towards our DFT code", "charge": 1, "energy_eV": 0.46}, "HSE06": {"program": "our DFT code", "charge": 1, "energy_eV": 0.7, "by_charge_with_fermi_level_at_valence_band_top_eV": {"+1": -1.62}}, "rev-vdW-DF2": {"program": "VASP, shifted towards our DFT code", "charge": 1, "energy_eV": 0.67}, "agreement": {"on_the_sign": "they agree", "spread_eV": 0.24, "spread_as_percent_of_the_mean_size": 39}}, "explaining_quantities": {"about": "These are for the first supercell, and the charges that came out stable, except those whose energy is only an estimate. Each functional relaxes from the last one's structure, and stops once it's predicted to gain under 8 meV more (16 in r²SCAN, after its first step), so distances may be a few hundredths of an Å off its own minimum, or still the last one's. One k-point can split bonds that should be equal, by as much as 6% for a soft centre in a narrow gap, and so a splitting of that size doesn't show a real distortion. A guest's move off its site may be false too. Orbitals are Kohn–Sham ones at the supercell's one k-point, which misses the band edges, and count from that functional's own valence-band top with no correction for the cell's charge, so they aren't transition levels. The nearest atoms needn't all be bonded.", "host_band_edges_on_r²SCAN's_structure_with_the_mean_potentials_aligned": {"r²SCAN": {"valence_band_top_eV": 0.0, "conduction_band_bottom_eV": 3.54}, "HSE06": {"valence_band_top_eV": -0.8, "conduction_band_bottom_eV": 3.83}}, "host_static_permittivity_in_r²SCAN_principal_values": [12.3, 12.3, 18.1], "r²SCAN": {"moments_and_shares": "within VASP's atomic spheres", "by_charge": {"+1": {"nearest_atoms_Å": {"O": [2.1, 2.1, 2.1, 2.1, 2.1, 2.1], "Ga": [2.28, 2.28]}, "largest_move_of_a_host_atom_Å": 0.33, "the_cell's_moment_μB": 0, "highest_filled_orbital": {"eV": -0.11, "percent_on_the_guest": 0}, "lowest_empty_orbital": {"eV": 4.65, "percent_on_the_guest": 0}}}}, "HSE06": {"moments_and_shares": "Hirshfeld's and Voronoi's, in our DFT code", "by_charge": {"+1": {"nearest_atoms_Å": {"O": [2.1, 2.1, 2.1, 2.1, 2.1, 2.1], "Ga": [2.28, 2.28]}, "largest_move_of_a_host_atom_Å": 0.34, "the_cell's_moment_μB": 0, "highest_filled_orbital": {"eV": -0.14, "percent_on_the_guest": 0}, "lowest_empty_orbital": {"eV": 5.77, "percent_on_the_guest": 0}}}}, "DD-RSH-CAM": {"moments_and_shares": "Hirshfeld's and Voronoi's, in our DFT code", "by_charge": {"+1": {"nearest_atoms_Å": {"O": [2.1, 2.1, 2.1, 2.1, 2.1, 2.1], "Ga": [2.28, 2.28]}, "largest_move_of_a_host_atom_Å": 0.33, "the_cell's_moment_μB": 0, "highest_filled_orbital": {"eV": -0.14, "percent_on_the_guest": 0}, "lowest_empty_orbital": {"eV": 7.1, "percent_on_the_guest": 0}}}}}, "structure": {"host": {"relaxed_in": "r²SCAN", "relaxed_by": "our DFT code", "cell": {"a": 4.986, "c": 13.444}, "sites": [["Ga", "12c", 0, 0, 0.1446], ["O", "18e", 0.3036, 0, 0.25]], "starting_structure": "a measured one from the Crystallography Open Database"}, "defect_in_r²SCAN": {"supercell_vectors_Å": [[-4.986, -8.635, 0.0], [-9.971, 0.0, 0.0], [-4.986, -2.878, -8.962]], "the_16_nearest_atoms_from_the_guest_by_charge_Å": {"+1": [["O", 0.94, 1.44, 1.2], ["O", -0.78, 1.53, -1.2], ["O", 0.78, -1.53, 1.2], ["O", -0.94, -1.44, -1.2], ["O", 1.72, -0.1, -1.2], ["O", -1.72, 0.1, 1.2], ["Ga", 0.0, 0.0, 2.28], ["Ga", 0.0, 0.0, -2.28], ["Ga", -2.51, 1.47, -0.31], ["Ga", 2.51, -1.47, 0.31], ["Ga", 0.02, 2.91, 0.32], ["Ga", -2.53, -1.44, 0.31], ["Ga", 2.53, 1.44, -0.31], ["Ga", -0.02, -2.91, -0.31], ["O", 1.5, 2.85, -1.1], ["O", 3.22, 0.13, 1.1]]}}}, "notes": {"on all the methods": ["Charges from +1 to −1 were calculated, in a supercell of 80 atoms whose images lie 10.0 Å apart. There, at one mean-value k-point, away from Γ, VASP relaxed twelve defect structures with PBEsol, and then, with r²SCAN, the best at each charge that the defect held. A relaxation stops, often at its first step in the second functional, once it is predicted to gain under 4 meV more in the first or 8 meV in the second (16 after its first step), and that gain is counted. One that runs out of steps may have up to 50 meV left. The size correction (after Kumagai and Oba) uses a static permittivity of 12.3 to 18.1 by axis. Of the structures in PBEsol, 4 began from random places, at a charge of +1. Where PBEsol left other forms near the best there, the lowest few were relaxed in r²SCAN too. That stage found no clearly lower state that is counted.", "At a charge of +1, it has 6 O at 2.10 Å and 2 Ga at 2.28 Å.", "Only its likeliest places and some random ones were calculated, so a lower one may have been missed.", "A guest that takes a host atom's site, and leaves that atom between the others, can count as this defect too, but the search often misses such forms. The values aren't compared with those of the two as separate defects, which may cost less.", "Only the nearest neighbours are listed, so longer bonds may be left out.", "Every value leaves out spin–orbit coupling, which in r²SCAN hardly changes the host's gap.", "The host was relaxed with its symmetry kept. On a coarser k-mesh that both codes took, VASP's gap with the supercell's PAW files differs from our DFT code's in HSE06 by −0.019 eV (−0.4%), and in DD-RSH-CAM by −0.041 eV (−0.7%). The conduction-band bottom is set by our DFT code's gap, so depths below it from VASP's cells would change by as much against VASP's own.", "DD-RSH-CAM's share of exact exchange comes from the electronic permittivity in r²SCAN, and wasn't made self-consistent. Fitted to the screening in the random-phase approximation on r²SCAN's bands, its inverse range is 1.53 Å⁻¹.", "The search can still miss a lower structure. In 91 settled defects of a random sample, twelve further random starting structures at each charge that they held lowered the least energy at some Fermi level by over 0.1 eV in 11, in r²SCAN's first supercell. The median of those falls was 0.4 eV (17% of the gap), and the largest 1.9 eV. Counting unstable charges too, 27 of 424 states fell by over 0.1 eV. This record's values include no such further random structures.", "To scale any error here, 0.1 eV is 2.2% of this crystal's gap in HSE06. The tests and other runs of ours that the methods' notes cite mostly used earlier builds of the programs."], "on r²SCAN": ["Aligned by the mean electrostatic potential, HSE06's valence-band top lies 0.80 eV below r²SCAN's, and its conduction-band bottom 0.29 eV above r²SCAN's, whose gap is 3.54 eV with the supercell's settings. Unless it is said below, a deep level stays put while those edges move, so its depth changes by that edge's shift.", "With r²SCAN, VASP also relaxed the states that are stable or nearly so in a larger supercell, of 190 atoms whose images lie 13.3 Å apart, and corrected them likewise. That changed their energies by +0.05 eV at +1. The results include those changes, while the structures are the first cell's. Any other charge takes the change of the nearest one that was repeated. Counting from the valence-band top, the first cell alone gave (+1/0) shallow, about 0.018 eV from the conduction-band bottom by a hydrogen-like model.", "The level (+1/0) is shallow: no deeper state of its electron was found by a search that began in PBEsol, and a hydrogen-like model with a calculated band mass of 0.26 free-electron masses binds it by roughly 0.018 eV.", "From its element at 0 K, whatever else that would form, it costs 1.40 eV less.", "O₂ is taken as no richer than at 1000 K and 1 bar, and all else is at 0 K. With the Fermi level less than 0.47 eV above the valence-band top its energy is below zero, so it would form until it had pushed the Fermi level back.", "HSE06 often makes so wide a gap too narrow, by a few tenths of an eV or, in the widest, by over 2 eV, so levels may lie further from one edge or both than is given, and one just inside the true gap may be missed. The edges' error also passes into the formation energies of charged states, and of those with a shallow or localised carrier.", "The chemical potentials rest on energies at 0 K in r²SCAN, by our DFT code, of the elements, the host and any competing phases, each relaxed within its symmetry and searched for lower magnetic states in small cells. Those phases were picked from lists of known and predicted crystals by earlier calculations and learned potentials' estimates, so one may have been missed. Unmeasured cells that seem to be only the host with a little of the guest weren't counted.", "The potentials depend on a compound of which our lists have no measured structure. If it isn't really so stable, the defect would usually cost less.", "By these energies, which may misrank them, this crystal lies at least 17 meV per atom above another form of its formula. Competing phases that are at least four fifths that formula were raised by as much for that part of their atoms, or that difference would count many times over."], "on HSE06": ["Our DFT code then relaxed the perfect cell and two of the defect's structures in HSE06, on the same lattice. The perfect cell's atoms hardly moved. The valence-band top and the gap of 4.64 eV are HSE06's by our DFT code for the crystal's own cell, whose atoms were relaxed likewise, but on a k-mesh and with its symmetry kept. That hardly changed the gap.", "At each structure's end our DFT code searched for a lower electronic state, with the net spin free. The atoms were held in that search, so it can miss a state that is lower only once they have moved. For the states that count it found none more than 0.03 eV lower.", "With r²SCAN, VASP also relaxed the states that are stable or nearly so in a larger supercell, of 190 atoms whose images lie 13.3 Å apart, and corrected them likewise. That changed their energies by +0.05 eV at +1. HSE06 wasn't run in that cell, and its energies at those charges are given the same changes. Any other charge takes the change of the nearest one that was repeated.", "As the Fermi level rises through the gap, the defect's charge goes from +1 to 0. (+1/0) is shallow: no deeper state of its electron was found, and a hydrogen-like model with a calculated band mass of 0.26 free-electron masses binds it by roughly 0.018 eV. No negative state was found to be stable in the gap.", "Counting from the valence-band top, the study from r²SCAN's energies, in the same gap, has (+1/0) shallow, about 0.018 eV from the conduction-band bottom by a hydrogen-like model.", "In HSE06 some of the charge is in a band at a charge of 0, so that state is left out.", "The defect's own relaxation in HSE06 gained 0.02 eV at +1.", "These further numbers aren't settled. A state at a charge of 0 isn't counted, since some of the charge is in a band. If it is counted, then by HSE06's own states, at +1 and 0, (+1/0) lies 0.86 eV inside the conduction band. The energy of so spread an electron depends on the cell. At its one k-point, the perfect crystal's lowest empty level lies 1.18 eV above the conduction-band bottom, and the electron gains up to 0.17 eV by exchange with itself.", "A shallow level's depth isn't the hybrid's own, since the model takes the mass and permittivity that the study in r²SCAN used. HSE06 often makes so wide a gap too narrow, by a few tenths of an eV or, in the widest, by over 2 eV, so levels may lie further from one edge or both than is given, and one just inside the true gap may be missed."], "on DD-RSH-CAM": ["Our DFT code then relaxed the perfect cell and two of the defect's structures in DD-RSH-CAM, on the same lattice. The perfect cell's atoms hardly moved. The valence-band top and the gap of 5.89 eV are DD-RSH-CAM's by our DFT code for the crystal's own cell, whose atoms were relaxed likewise, but on a k-mesh and with its symmetry kept. That hardly changed the gap. DD-RSH-CAM's share of exact exchange falls from 100% at short range to 25% at long range, which is the inverse of the crystal's electronic permittivity, and is half way between at 0.3 Å.", "At each structure's end our DFT code searched for a lower electronic state, with the net spin free. The atoms were held in that search, so it can miss a state that is lower only once they have moved. For the states that count it found none more than 0.03 eV lower.", "With r²SCAN, VASP also relaxed the states that are stable or nearly so in a larger supercell, of 190 atoms whose images lie 13.3 Å apart, and corrected them likewise. That changed their energies by +0.05 eV at +1. DD-RSH-CAM wasn't run in that cell, and its energies at those charges are given the same changes. Any other charge takes the change of the nearest one that was repeated.", "As the Fermi level rises through the gap, the defect's charge goes from +1 to 0. (+1/0) is shallow: no deeper state of its electron was found, and a hydrogen-like model with a calculated band mass of 0.26 free-electron masses binds it by roughly 0.018 eV. No negative state was found to be stable in the gap.", "Counting from the valence-band top, the study from r²SCAN's energies, in HSE06's gap of 4.6 eV, has (+1/0) shallow, about 0.018 eV from the conduction-band bottom by a hydrogen-like model.", "In DD-RSH-CAM some of the charge is in a band at a charge of 0, so that state is left out.", "The defect's own relaxation in DD-RSH-CAM gained 0.03 eV at +1.", "These further numbers aren't settled. A state at a charge of 0 isn't counted, since some of the charge is in a band. If it is counted, then by DD-RSH-CAM's own states, at +1 and 0, (+1/0) lies 0.60 eV inside the conduction band. The energy of so spread an electron depends on the cell. At its one k-point, the perfect crystal's lowest empty level lies 1.25 eV above the conduction-band bottom, and the electron gains up to 0.48 eV by exchange with itself.", "A shallow level's depth isn't the hybrid's own, since the model takes the mass and permittivity that the study in r²SCAN used. In our tests on oxides of Zn, Cd or main-group metals, DD-RSH-CAM's gap was usually wider than the measured one, in nine of them by 0.7 eV on average. So this gap may be too wide, and levels may lie nearer one edge or both than is given."]}, "run_times": ["HSE06 single point, with a search for lower states, in our DFT code (80 atoms): 11 s on one H200.", "HSE06 relaxation, with a search for lower states, in our DFT code (80 atoms): 208 s on 8 vCPUs (Intel Xeon).", "HSE06 band edges of the host in our DFT code (10 atoms): 11 s on 16 vCPUs (AMD EPYC).", "HSE06 relaxation of the host's own cell in our DFT code (10 atoms): 19 s on 8 vCPUs (AMD EPYC).", "HSE06 relaxation, with a search for lower states, in our DFT code, 2 runs (81 atoms): 22 to 23 s each on one H200.", "DD-RSH-CAM single point, with a search for lower states, in our DFT code (80 atoms): 27 s on one H200.", "DD-RSH-CAM relaxation, with a search for lower states, in our DFT code, 3 runs (80 to 81 atoms): 17 to 28 s each on one H200.", "DD-RSH-CAM band edges of the host in our DFT code (10 atoms): 16 s on 16 vCPUs (AMD EPYC).", "DD-RSH-CAM relaxation of the host's own cell in our DFT code (10 atoms): 51 s on 8 vCPUs (AMD EPYC).", "DD-RSH-CAM band edges of the host in our DFT code (10 atoms): 34 s on 8 vCPUs (AMD EPYC).", "HSE06 single point of a reference in our DFT code (1 atoms): 18 s on 8 vCPUs (AMD EPYC).", "r²SCAN single point, with a search for lower states, in our DFT code, 2 runs (80 to 81 atoms): 61 to 63 s each on 8 vCPUs (Intel Xeon).", "r²SCAN single point of a reference in our DFT code (1 atoms): 4 s on 8 vCPUs (AMD EPYC)."]}